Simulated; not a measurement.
{"formula": "GaS", "space_group": "P6_3/mmc", "property": "point defect", "of": {"defect": "Cl on S's site"}, "method": {"name": "HSE06 supercell at one k-point, with the atoms held where r²SCAN+rVV10 left them after a search in PBEsol, and corrected for its size", "program": "VASP 6.6.1, with our DFT code for the band gap and the permittivities, and pydefect 0.10.1 for the correction", "known_error": "Twenty donors' levels were 0.13 eV from measured ones on average, but the eight deeper than 0.1 eV were 0.3 off and the worst 1.2."}, "notes": ["Charges from +1 to −1 were calculated, in a supercell of 56 atoms whose images lie 9.5 Å apart. There, at one mean-value k-point, away from Γ, VASP relaxed eight defect structures with PBEsol, and then, with r²SCAN+rVV10, the best at each charge that the defect held. A relaxation stops, often at its first step in the second functional, once it is predicted to gain under 4 meV more in the first or 8 meV in the second, and that gain is counted. One that runs out of steps may have up to 50 meV left. The size correction (after Kumagai and Oba) uses a static permittivity of 5.4 to 9.5 by axis.", "Only the nearest neighbours are listed, so longer bonds may be left out.", "The remaining notes are on the crystal's structure and ground state.", "The gap in r²SCAN+rVV10 is typically 20 to 30% too narrow, by our tests."], "caution": "Some of these results are doubtful; see the notes after them.", "values": {"host_band_gap_eV": 2.4, "stable_charges": [1, 0, -1], "transition_levels": [{"charges": "+1/0", "above_valence_band_eV": 1.66, "below_conduction_band_eV": 0.74}, {"charges": "0/-1", "above_valence_band_eV": 1.81, "below_conduction_band_eV": 0.59}]}, "structure": {"cell": {"a": 3.581, "c": 15.507}, "sites": [["Ga", "4e", 0, 0, 0.1714], ["S", "4f", "1/3", "2/3", 0.1024]], "relaxed_in": "r²SCAN+rVV10", "starting_structure": "a calculated one from the Materials Project"}, "ground_state": {"method": "r²SCAN+rVV10", "program": "our DFT code", "energy_above_hull_meV_per_atom": 0, "magnetic_order": "none"}, "notes_on_the_results": {"notes": ["VASP then ran HSE06 on three of the defect's structures and on the perfect cell, with the atoms held. Those are the states that were stable in r²SCAN or might become so, and the hybrid hasn't tested any other charge. The valence-band top is the perfect cell's highest level, moved by r²SCAN's step from its k-point to the true top, and the gap of 2.4 eV is HSE06's by our DFT code.", "As the Fermi level rises through the gap, the defect's charge goes from +1 to 0, then −1. (+1/0) lies 1.66 eV above the valence-band top and 0.74 eV below the conduction-band bottom. (0/−1) lies 1.81 eV above the valence-band top and 0.59 eV below the conduction-band bottom.", "Counting from the valence-band top, the study from r²SCAN+rVV10's energies, in the same gap, has (+1/0) at 1.57 eV; (0/−1) at 1.70 eV.", "At a charge of +1, it has 3 Ga at 2.48 Å, where S had 3 Ga at 2.33 Å. At a charge of 0, with one unpaired electron and 34% of the atoms' spin on one Ga, it has 2 Ga at 2.39 Å, where S had 3 Ga at 2.33 Å, and one Ga atom has moved 0.8 Å away from the defect's site. At a charge of −1, it has 1 Ga at 2.28 Å, where S had 3 Ga at 2.33 Å, and lies 0.9 Å off the site.", "The charge 0 is stable by only 0.08 eV, which is within this method's error, so it may not be stable at all."]}, "run_times": {"this_property": ["Our DFT code, r²SCAN single point, 2 runs (8 atoms): 4 s (98 k-points) and 6 s (363 k-points) on 4 vCPUs (Intel Xeon 6975P-C).", "Our DFT code, r²SCAN single point with band energies, 5 runs (8 atoms): from 4 s (98 k-points, bands at 17 k-points) to 8 s (98 k-points, bands at 15 k-points) on 4 vCPUs, summing to 27 s.", "Our DFT code, HSE06 single point with band energies, 2 runs (8 atoms, 98 k-points): 15 s (bands at 1 k-point) and 34 s (bands at 2 k-points) on 16 vCPUs.", "Our DFT code, r²SCAN DFPT Γ-point phonons, permittivity and Born charges with their ground state (8 atoms, 128 k-points, 128-point k-mesh for the density and further k-points of its own for the field's response): 15 s on 16 vCPUs (AMD EPYC).", "pydefect, finite-size charge corrections, 9 runs: 2 to 3 s each on 4 vCPUs, summing to 19 s.", "Its runs, timed or not, include those on the perfect crystal, and the semilocal search for the defect's structures."]}}